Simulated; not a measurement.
{"formula": "C4H10Cl2CuN2O4", "space_group": "C2/c", "property": "magnetic ground state among collinear orders", "method": {"name": "r²SCAN+rVV10", "program": "dft", "known_error": "On insulators without a U in our tests, it told rightly whether a magnet has a net moment or is an antiferromagnet in 124 of 135, missed measured ordered moments by 0.4 μB on average, and gave an order to 9 of 22 that really have none. Its competing phases and elements may have used any of our builds. Put on one zero, their energies agreed within 0.13 meV per atom in nine of ten, but about one magnetic run in fifty ended in another state."}, "notes": ["The moments are spins alone, and a site's is that within a sphere whose radius is about 0.4 of its atom's shortest bond.", "r²SCAN binds monovalent Cu in oxides too weakly against divalent Cu and the metal, by about 0.1 eV for each Cu atom in our test against measurement. So it makes Cu₂O unstable against CuO and Cu, though the real one is stable. r²SCAN binds monovalent Cu in halides too weakly against divalent Cu and the metal, by 0.3 to 0.5 eV for each Cu atom in our tests against measurement. So it makes the real CuCl, CuBr and CuI unstable, and halides with less Cu too stable.", "Without a U, the gap in r²SCAN+rVV10 of a compound with moments on an open d shell can be several times too narrow."], "caution": "Some of these results are doubtful; see the notes after them.", "values": {"magnetic_order": "antiferromagnetic", "kind_of_order_is_decided_in_this_method": true, "net_moment_μB_per_formula_unit": 0.0, "site_moments_μB": {"Cu": [0.67, -0.67], "Cl": [0.07, -0.07]}, "list_of_orders": [{"order": "the ground state's order (spins opposed in all of the Cu–Cu pairs at 3.89 Å, all at 7.61 Å and half at 7.85 Å)", "energy_meV_per_magnetic_atom": -1.1}, {"order": "spins opposed in none of the Cu–Cu pairs at 3.89 Å, all at 7.61 Å and all at 7.85 Å", "energy_meV_per_magnetic_atom": -0.9}, {"order": "spins opposed in none of the Cu–Cu pairs at 3.89 Å, all at 7.61 Å and none at 7.85 Å", "energy_meV_per_magnetic_atom": -0.8}, {"order": "spins opposed in all of the Cu–Cu pairs at 3.89 Å, half at 7.61 Å and half at 7.85 Å", "energy_meV_per_magnetic_atom": -0.6}, {"order": "parallel spins", "energy_meV_per_magnetic_atom": 0}]}, "structure": {"cell": {"a": 20.657, "b": 3.892, "c": 15.206, "beta": 132.71}, "sites": [["N", "8f", 0.0449, 0.1281, 0.4708], ["H", "8f", 0.0194, 0.2813, 0.6503], ["H", "8f", 0.0793, 0.2122, 0.4485], ["H", "8f", 0.0827, 0.0918, 0.1982], ["H", "8f", 0.1995, 0.3965, 0.1132], ["H", "8f", 0.2157, 0.3374, 0.8041], ["Cu", "4c", 0.25, 0.25, 0], ["C", "8f", 0.0342, 0.0685, 0.6193], ["C", "8f", 0.078, 0.2065, 0.5792], ["O", "8f", 0.1453, 0.3898, 0.6494], ["O", "8f", 0.2337, 0.2235, 0.1118], ["Cl", "8f", 0.1321, 0.4038, 0.3774]], "relaxed_in": "r²SCAN+rVV10", "starting_structure": "a measured one from the Crystallography Open Database"}, "ground_state": {"method": "r²SCAN+rVV10", "program": "dft", "energy_above_hull_meV_per_atom": 123}, "notes_on_the_results": {"notes": ["By their coarse meshes of k-points, the list's energies can be several meV off.", "Spins are opposed in all of the Cu–Cu pairs at 3.89 Å. The spins form alternating (111) layers, 3.4 Å apart.", "This is the lowest state found from nine collinear starts. The list's distances and energies, per Cu, are from rougher runs with fewer k-points, on the structure relaxed from parallel spins. With the full k-points, and relaxed only where that promised a gain, this state lies 1.1 meV per Cu below parallel spins. Relaxing this order promised next to no gain, so its structure is the one to which the parallel start relaxed. The list leaves out further states, from −0.4 up."]}}